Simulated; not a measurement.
{"material": "HfO2 with Mg on 3.12% of the cation sites and compensating vacancies on 1.56% of the O sites, stress-free", "series": ["Fluorite oxides with 1 Mg on cation sites and 1 anion vacancy, in a cell of 32 formula units, stress-free: the host changes", "HfO2 with 1 X on cation sites and 1 anion vacancy, in a cell of 32 formula units, stress-free: the element X changes", "HfO2 with n Mg on cation sites and n anion vacancies, in a cell of 32 formula units, stress-free: the number n changes"], "method": "Plane-wave PAW DFT in our DFT code, with static nuclei, in a neutral periodic cell of 32 formula units, Hf31MgO63. Structures were searched with the learned potential PET-MAD, which also proposed the steps, and relaxed on r²SCAN+rVV10's forces at the k-point (¼, ¼, ¼). Values in r²SCAN, PBEsol and LDA are each relaxed again in that functional, on its own lattice, and HSE06's are single points on the r²SCAN+rVV10 structures. Energies, gaps and charges are taken on four k-points that include Γ, after a search for lower electronic states, which also tries spin in the main method, and in the others if the gap is narrow. A gap is between the last filled and the first empty level there, a defect's included. The smooth cutoff is centred at 570 eV, or 510 eV in HSE06. The cell's edges are free and its angles held. The polar phase's long axis is a, its polar and spacer layers alternate along b, and its polar axis is c. Space groups are those of the pure oxides. The starting state was tested for a plateau by relaxing its atoms further, towards 0.001 eV/Å, and then its cell if they moved, and any fall of over 0.5 meV per formula unit was kept. The reversed states and any minimum on a route weren't tested so. The cations are in one fixed quasi-random arrangement. Coordinations are Hoppe's effective ones, with their weighted bond lengths. The dopants' and vacancies' sites aren't searched again in the reversed state, so it can differ in energy. Uniform reversal is a climbing elastic band on which the rows of anions along c are held in step, as is the ions' net shift along a and b. The atoms are otherwise free. A barrier is its top over the starting state. That top wasn't tested for a second unstable direction, so a lower way may lie beside it. The polarisation is half the charge that a reversal moves along c, by Berry phases. Those phases, and the images' and the reversed state's energies, are at (¼, ¼, ¼). The steepest slope is the field along c at which the band's own path would run downhill throughout. Nothing is relaxed in a field, so it only estimates the intrinsic coercive field. Real films switch by nuclei and moving walls, at lower fields. The free path holds no atoms, and its barrier depends on the cell's size. It was searched with PET-MAD, on which its way between the saddles rests. The other methods have only the saddle that is highest in the main one.", "known_errors": ["The checks against measurements give mean differences, for r²SCAN+rVV10 unless another method is named. Our marks were set beforehand. A value's is in brackets, and changes between compositions or stresses have to be within 50% of their size, with 80% going the right way.", "The polarisation by the tetragonal route, against spontaneous ones inferred from Y-doped HfO2 films: 12% off on 3 values (mark 20%). This met our marks.", "That polarisation, against √3 times the remanent one of (111) HfO2 films with Ce, Y or Zr: 2.1 times as large on 5 values (mark 20%); the changes are 46% off; 2 of 2 go the right way. This missed our marks. A remanent value counts only the part of a film that is polar and switches.", "The steepest slope of a uniform reversal's energy against its polarisation, on the route where it's least, against the coercive fields along c of (111) HfO2 films with Ce, Y or Zr: 7.7 times as large on 5 values (mark 50%). This missed our marks. Films switch by nuclei and moving walls.", "Barriers have no measured values. Other dopants weren't checked, nor the effects of vacancies or strain.", "VASP's r²SCAN+rVV10 differs by 4% on 22 barriers (of 74 meV per formula unit on average).", "In undoped crystals, on 24 barriers (of 106 meV per formula unit on average), the differences from the RPA are 5% for r²SCAN+rVV10, 7% for r²SCAN, 5% for PBEsol, 9% for LDA and 12% for HSE06.", "The free path is searched twice, the second time harder, and the lower sound one is kept. ", "Our DFT code warns that the Berry phases' mesh is coarse, but 2×2×4 k-points changed 15 polarisations by 0.3% at most.", "Another quasi-random arrangement of the dopants changed 48 uniform barriers by 11% on average, and 37 meV per formula unit at most."], "starting_state": {"r²SCAN+rVV10": {"a_b_c_A": [5.223, 5.015, 5.055], "volume_per_cation_site_A3": 33.1, "by_element": {"Mg": {"coordination": 5.6, "bond_A": 2.105, "bader_charge_e": 1.77}, "Hf": {"coordination": 6.7, "bond_A": 2.128, "bader_charge_e": 2.73}, "O": {"coordination": 3.4, "bond_A": 2.127, "bader_charge_e": -1.37}}, "mean_anion_shifts_from_fluorite_A": {"tetragonal_along_a": 0.341, "polar_along_c": 0.274, "antipolar_along_c": 0.276}}, "gap_eV": {"r²SCAN+rVV10": 4.19, "HSE06": 5.37}}, "uniform_reversal": {"by the tetragonal structure": {"motion": "The threefold oxygens go back through their fluorite sites, and the same layers end polar.", "barrier_meV_per_formula_unit": {"r²SCAN+rVV10": 66.9, "r²SCAN": 69.1, "PBEsol": 62.3, "LDA": 59.9, "HSE06": 62.1}, "polarisation_uC_per_cm2": {"r²SCAN+rVV10": 50.1, "r²SCAN": 48.4, "PBEsol": 50.5, "LDA": 52.8}, "steepest_slope_as_a_field_there_and_back_MV_per_cm": {"r²SCAN+rVV10": [17.1, 14.3], "r²SCAN": [18.4, 14.0], "PBEsol": [16.0, 13.5], "LDA": [15.4, 13.8]}, "reversed_state's_energy_meV_per_formula_unit": {"r²SCAN+rVV10": 9.5, "r²SCAN": 9.5, "PBEsol": 8.6, "LDA": 9.0}, "r²SCAN+rVV10": {"tetragonal_minimum": "yes", "anions'_mean_travel_against_the_cations_A": 0.541, "effective_charge_of_an_anion_over_that_travel_e": -1.94, "images": {"charge_switched_uC_per_cm2": [0.0, 6.5, 13.0, 20.9, 31.6, 39.9, 50.2, 60.0, 67.9, 79.0, 86.9, 93.8, 100.2], "energy_meV_per_formula_unit": [0.0, 9.3, 31.2, 55.0, 65.9, 63.5, 60.6, 64.3, 66.9, 57.7, 37.7, 18.3, 9.5], "largest_force_left_eV_per_A": 0.03}}, "top": {"r²SCAN+rVV10": {"a_b_c_A": [5.187, 5.049, 5.057], "volume_per_cation_site_A3": 33.1, "by_element": {"Mg": {"coordination": 5.4, "bond_A": 2.1, "bader_charge_e": 1.77}, "Hf": {"coordination": 6.4, "bond_A": 2.125, "bader_charge_e": 2.73}, "O": {"coordination": 3.3, "bond_A": 2.125, "bader_charge_e": -1.37}}, "mean_anion_shifts_from_fluorite_A": {"tetragonal_along_a": 0.281, "polar_along_c": -0.086, "antipolar_along_c": -0.078}}, "gap_eV": {"r²SCAN+rVV10": 4.72, "HSE06": 5.88}}}, "with the layers changing roles": {"motion": "The spacer layers turn polar as the polar ones turn into spacers. Halfway is the Pbcn structure, or the tetragonal one where the antipolar shift vanishes.", "barrier_meV_per_formula_unit": {"r²SCAN+rVV10": 100.2, "r²SCAN": 73.8, "PBEsol": 97.2, "LDA": 139.9, "HSE06": 61.3}, "HSE06_along_the_band": {"about": "The r²SCAN+rVV10 top is image 8, where the start is 0. HSE06 was run on each inner image whose r²SCAN+rVV10 energy over the start is positive and exceeds 80% of HSE06's at that top, and its highest counts as its top. Its own path wasn't relaxed.", "energy_by_image_meV_per_formula_unit": {"2": 35.3, "3": 53.2, "4": 50.1, "5": 29.9, "6": 14.0, "7": 33.1, "8": 58.0, "9": 61.3, "10": 47.1}}, "another_way": "In r²SCAN+rVV10 this band keeps an antipolar shift halfway, as the Pbcn structure does. A second band to the same state, begun by the tetragonal structure, has a barrier of 75.2 meV per formula unit. So this route's other values aren't for the lowest way to that state.", "polarisation_uC_per_cm2": {"r²SCAN+rVV10": 51.0, "r²SCAN": 49.1, "PBEsol": 51.4, "LDA": 53.8}, "steepest_slope_as_a_field_there_and_back_MV_per_cm": {"r²SCAN+rVV10": [18.2, 15.7], "r²SCAN": [18.2, 15.1], "PBEsol": [17.4, 15.0], "LDA": [22.8, 19.7]}, "reversed_state's_energy_meV_per_formula_unit": {"r²SCAN+rVV10": 17.5, "r²SCAN": 17.4, "PBEsol": 18.4, "LDA": 20.4}, "antipolar_shift_near_halfway_A": {"r²SCAN+rVV10": 0.4, "r²SCAN": 0.4, "PBEsol": 0.4, "LDA": 0.35}, "r²SCAN+rVV10": {"anions'_mean_travel_against_the_cations_A": 0.55, "effective_charge_of_an_anion_over_that_travel_e": -1.95, "images": {"charge_switched_uC_per_cm2": [0.0, 10.2, 21.0, 30.9, 39.2, 46.4, 51.2, 55.5, 64.0, 71.2, 80.8, 92.0, 102.0], "energy_meV_per_formula_unit": [0.0, 16.9, 55.9, 86.1, 95.2, 87.7, 80.8, 89.6, 100.3, 93.3, 67.2, 32.6, 17.5], "largest_force_left_eV_per_A": 0.03}}, "top": {"r²SCAN+rVV10": {"a_b_c_A": [5.496, 4.996, 5.122], "volume_per_cation_site_A3": 35.16, "by_element": {"Mg": {"coordination": 4.8, "bond_A": 2.046, "bader_charge_e": 1.76}, "Hf": {"coordination": 5.7, "bond_A": 2.081, "bader_charge_e": 2.73}, "O": {"coordination": 2.9, "bond_A": 2.082, "bader_charge_e": -1.37}}, "mean_anion_shifts_from_fluorite_A": {"tetragonal_along_a": 0.476, "polar_along_c": -0.082, "antipolar_along_c": 0.31}}, "gap_eV": {"r²SCAN+rVV10": 4.3, "HSE06": 5.48}}}, "across the cation planes": {"motion": "The threefold oxygens go on through a plane of cations, by the Pbcm structure. That moves charge the opposite way to the other two routes.", "barrier_meV_per_formula_unit": {"r²SCAN+rVV10": 160.2, "r²SCAN": 171.7, "PBEsol": 161.7, "LDA": 159.0, "HSE06": 187.5}, "polarisation_uC_per_cm2": {"r²SCAN+rVV10": 66.7, "r²SCAN": 68.0, "PBEsol": 66.5, "LDA": 66.3}, "steepest_slope_as_a_field_there_and_back_MV_per_cm": {"r²SCAN+rVV10": [17.3, 17.3], "r²SCAN": [18.0, 18.0], "PBEsol": [17.6, 17.6], "LDA": [18.0, 17.9]}, "reversed_state's_energy_meV_per_formula_unit": {"r²SCAN+rVV10": 0.0, "r²SCAN": 0.0, "PBEsol": 0.0, "LDA": 0.0}, "r²SCAN+rVV10": {"anions'_mean_travel_against_the_cations_A": 0.695, "effective_charge_of_an_anion_over_that_travel_e": -2.02, "images": {"charge_switched_uC_per_cm2": [0.0, 7.5, 17.4, 31.0, 47.8, 66.8, 85.7, 102.5, 116.1, 126.0, 133.5], "energy_meV_per_formula_unit": [0.0, 9.3, 38.8, 87.3, 137.3, 160.0, 137.2, 87.0, 38.6, 9.3, 0.0], "largest_force_left_eV_per_A": 0.04}}, "top": {"r²SCAN+rVV10": {"a_b_c_A": [5.249, 4.976, 4.962], "volume_per_cation_site_A3": 32.41, "by_element": {"Mg": {"coordination": 5.0, "bond_A": 2.026, "bader_charge_e": 1.76}, "Hf": {"coordination": 6.1, "bond_A": 2.11, "bader_charge_e": 2.72}, "O": {"coordination": 3.1, "bond_A": 2.096, "bader_charge_e": -1.36}}, "mean_anion_shifts_from_fluorite_A": {"tetragonal_along_a": 0.351, "polar_along_c": 0.61, "antipolar_along_c": 0.61}}, "gap_eV": {"r²SCAN+rVV10": 3.94, "HSE06": 5.05}}}}, "easiest_uniform_route": {"r²SCAN+rVV10": "by the tetragonal structure", "r²SCAN": "by the tetragonal structure", "PBEsol": "by the tetragonal structure", "LDA": "by the tetragonal structure", "HSE06": "with the layers changing roles or by the tetragonal structure (within 2 meV)", "note": "r²SCAN+rVV10 counts the second band with the layers changing roles. The other methods have only the first bands."}, "lowest_free_path_found": {"search": "PET-MAD relaxed 14 paths, towards 3 reversed states. The one that was kept, by its r²SCAN+rVV10 top, began as the route across the cation planes, taken by single rows of oxygen. It has 8 high summits in PET-MAD, of which r²SCAN+rVV10 refined 1. No path began from the second, lower band with the layers changing roles, which might have led to a lower one.", "barrier_meV_per_formula_unit": {"r²SCAN+rVV10": 54.6, "r²SCAN": 58.8, "PBEsol": 53.4, "LDA": 53.1, "HSE06": 63.9}, "PET-MAD": {"deepest_well_on_the_way_under_both_polar_states_meV_per_formula_unit": 10}, "r²SCAN+rVV10": {"barrier_eV_per_cell": 1.75, "barrier_over_the_lowest_uniform_one": 0.82, "rows_of_oxygen_at_the_top": {"under a fifth of the way": 0, "on their way": 3, "over four fifths of the way": 5}}, "top": {"r²SCAN+rVV10": {"a_b_c_A": [5.214, 4.987, 5.053], "volume_per_cation_site_A3": 32.85, "by_element": {"Mg": {"coordination": 5.6, "bond_A": 2.109, "bader_charge_e": 1.77}, "Hf": {"coordination": 6.6, "bond_A": 2.126, "bader_charge_e": 2.72}, "O": {"coordination": 3.4, "bond_A": 2.123, "bader_charge_e": -1.37}}, "mean_anion_shifts_from_fluorite_A": {"tetragonal_along_a": 0.312, "polar_along_c": 0.8, "antipolar_along_c": 0.795}}, "gap_eV": {"r²SCAN+rVV10": 4.32, "HSE06": 5.5}}}, "changes": {"from": "HfO2, stress-free", "the barrier to uniform reversal by the tetragonal structure, in meV per formula unit": {"r²SCAN+rVV10": -18.7, "r²SCAN": -15.5, "PBEsol": -17.5, "LDA": -19.0, "HSE06": -18.1, "methods_agree_on_the_sign": "yes"}, "the barrier to uniform reversal with the layers changing roles, in meV per formula unit": {"r²SCAN": 8.3, "PBEsol": 6.9, "LDA": 5.3, "HSE06": 9.3, "methods_agree_on_the_sign": "yes"}, "the barrier to uniform reversal across the cation planes, in meV per formula unit": {"r²SCAN+rVV10": -7.5, "r²SCAN": -10.3, "PBEsol": -8.8, "LDA": -7.2, "HSE06": -12.6, "methods_agree_on_the_sign": "yes"}, "the barrier on the lowest free path found, in meV per formula unit": {"r²SCAN+rVV10": -6.3, "r²SCAN": -6.6, "PBEsol": -6.6, "LDA": -6.6, "methods_agree_on_the_sign": "yes"}, "the polarisation that reverses by the tetragonal structure, in μC/cm²": {"r²SCAN+rVV10": -3.8, "r²SCAN": -3.8, "PBEsol": -3.9, "LDA": -4.1, "methods_agree_on_the_sign": "yes"}, "the polarisation that reverses across the cation planes, in μC/cm²": {"r²SCAN+rVV10": -1.5, "r²SCAN": -1.3, "PBEsol": -1.2, "LDA": -1.1, "methods_agree_on_the_sign": "yes"}}, "r²SCAN+rVV10_structure_at_the_top_by_the_tetragonal_structure": {"cell_A": [[10.373, 0.0, 0.0], [0.0, 10.097, 0.0], [0.0, 0.0, 10.114]], "fractional_positions": {"Mg": "0.9970 0.0180 0.0414", "Hf": "0.9863 0.0046 0.5310; 0.0089 0.2376 0.2767; 0.0109 0.2362 0.7839; 0.9946 0.5027 0.0233; 0.9939 0.4906 0.5140; 0.0091 0.7550 0.2638; 0.0185 0.7320 0.7541; 0.2558 0.9982 0.2701; 0.2615 0.0070 0.7822; 0.2422 0.2428 0.0269; 0.2396 0.2434 0.5297; 0.2456 0.5003 0.2722; 0.2605 0.5042 0.7793; 0.2397 0.7541 0.0207; 0.2490 0.7525 0.5208; 0.5020 0.0008 0.0280; 0.4942 0.0056 0.5230; 0.4968 0.2504 0.2729; 0.5059 0.2555 0.7747; 0.4947 0.5034 0.0296; 0.4896 0.5009 0.5174; 0.4991 0.7454 0.2761; 0.5107 0.7465 0.7757; 0.7568 0.9980 0.2683; 0.7406 0.0131 0.7657; 0.7469 0.2397 0.0235; 0.7416 0.2543 0.5157; 0.7561 0.4973 0.2690; 0.7587 0.5040 0.7710; 0.7433 0.7426 0.0332; 0.7514 0.7495 0.5229", "O": "0.1480 0.1271 0.1602; 0.1005 0.1095 0.4040; 0.1411 0.1091 0.6532; 0.1117 0.1124 0.9068; 0.0887 0.3676 0.1351; 0.1517 0.3615 0.3861; 0.0818 0.3505 0.6281; 0.1647 0.3570 0.8785; 0.1446 0.6201 0.1386; 0.0952 0.6113 0.3857; 0.1513 0.6140 0.6427; 0.1086 0.6086 0.8901; 0.0995 0.8696 0.1236; 0.1652 0.8510 0.3654; 0.0893 0.8515 0.6071; 0.1520 0.8555 0.8626; 0.3967 0.1277 0.1468; 0.3478 0.1291 0.3972; 0.3935 0.1366 0.6484; 0.3597 0.1395 0.8990; 0.3414 0.3834 0.1328; 0.3984 0.3843 0.3821; 0.3360 0.3880 0.6308; 0.4136 0.3970 0.8803; 0.3929 0.6318 0.1451; 0.3477 0.6279 0.3912; 0.4032 0.6373 0.6425; 0.3570 0.6410 0.8923; 0.3503 0.8828 0.1311; 0.4072 0.8829 0.3874; 0.3397 0.8913 0.6315; 0.4130 0.8917 0.8821; 0.6448 0.1155 0.1457; 0.5975 0.1316 0.3976; 0.6406 0.1359 0.6451; 0.6035 0.1226 0.8959; 0.5923 0.3625 0.1343; 0.6454 0.3801 0.3881; 0.5896 0.3833 0.6411; 0.6656 0.3639 0.8817; 0.6399 0.6185 0.1578; 0.5973 0.6369 0.4130; 0.6562 0.6402 0.6614; 0.6075 0.6221 0.9072; 0.5997 0.8668 0.1471; 0.6583 0.8830 0.4020; 0.5951 0.8875 0.6522; 0.6738 0.8742 0.8976; 0.8889 0.1407 0.1538; 0.8495 0.1240 0.4029; 0.8884 0.1349 0.6505; 0.8577 0.1163 0.8985; 0.8360 0.3955 0.1152; 0.8983 0.3761 0.3741; 0.8326 0.3946 0.6196; 0.9152 0.3924 0.8701; 0.8942 0.6316 0.1433; 0.8451 0.6271 0.3930; 0.9028 0.6253 0.6351; 0.8614 0.6568 0.8874; 0.8502 0.8843 0.1272; 0.9071 0.8793 0.3875; 0.8531 0.8782 0.6624"}}, "run_times": ["tighter r²SCAN+rVV10 relaxations of the phases in our DFT code, 5 runs (95 atoms): 55 to 85 s each on 8 vCPUs (AMD EPYC).", "one route's r²SCAN+rVV10 relaxations and elastic bands in our DFT code, with starts and steps from PET-MAD, 3 runs (95 atoms): 878 to 1,427 s each on 4 vCPUs (AMD EPYC).", "a search for paths with PET-MAD, and its r²SCAN+rVV10 saddles in our DFT code (95 atoms): 991 s on 8 vCPUs (AMD EPYC).", "a search for paths with PET-MAD, and its r²SCAN+rVV10 saddles in our DFT code (95 atoms): 1,048 s on 16 vCPUs (AMD EPYC).", "r²SCAN+rVV10 single points in our DFT code, with a search for lower electronic states and Bader charges (95 atoms): 1,272 s on 8 vCPUs (AMD EPYC).", "the phases, bands and saddle relaxed again in r²SCAN, in our DFT code, with steps from PET-MAD (95 atoms): 2,549 s on 4 vCPUs (AMD EPYC).", "tighter r²SCAN relaxations of the phases in our DFT code (95 atoms): 454 s on 8 vCPUs (AMD EPYC).", "r²SCAN single points in our DFT code, with a search for lower electronic states (95 atoms): 536 s on 16 vCPUs (Intel Xeon 6975P-C).", "the phases, bands and saddle relaxed again in PBEsol, in our DFT code, with steps from PET-MAD (95 atoms): 1,380 s on 4 vCPUs (AMD EPYC).", "tighter PBEsol relaxations of the phases in our DFT code (95 atoms): 252 s on 8 vCPUs (AMD EPYC).", "PBEsol single points in our DFT code, with a search for lower electronic states (95 atoms): 145 s on 8 vCPUs (AMD EPYC).", "the phases, bands and saddle relaxed again in LDA, in our DFT code, with steps from PET-MAD (95 atoms): 2,130 s on 4 vCPUs (AMD EPYC).", "tighter LDA relaxations of the phases in our DFT code (95 atoms): 242 s on 8 vCPUs (AMD EPYC).", "LDA single points in our DFT code, with a search for lower electronic states (95 atoms): 146 s on 8 vCPUs (AMD EPYC).", "HSE06 single points in our DFT code, with a search for lower electronic states (95 atoms): 84 s on one H200.", "r²SCAN+rVV10 single points in our DFT code, with a search for lower electronic states and Berry phases (95 atoms): 1,539 s on 8 vCPUs (AMD EPYC).", "r²SCAN single points in our DFT code, with a search for lower electronic states and Berry phases (95 atoms): 884 s on 16 vCPUs (AMD EPYC).", "PBEsol single points in our DFT code, with a search for lower electronic states and Berry phases (95 atoms): 242 s on 16 vCPUs (AMD EPYC).", "LDA single points in our DFT code, with a search for lower electronic states and Berry phases (95 atoms): 255 s on 16 vCPUs (AMD EPYC).", "one route's r²SCAN+rVV10 relaxations and elastic bands in our DFT code, with starts and steps from PET-MAD (95 atoms): 572 s on 8 vCPUs (AMD EPYC).", "r²SCAN+rVV10 single points in our DFT code, with a search for lower electronic states (95 atoms): 109 s on 16 vCPUs (AMD EPYC).", "HSE06 single points in our DFT code, with a search for lower electronic states (95 atoms): 99 s on one H100."]}